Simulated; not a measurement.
{"formula": "LiBiGe2O6", "space_group": "C2/c", "property": "band gap", "method": {"name": "HSE06, without phonons or spin–orbit coupling, but for the values that name the coupling", "program": "dft", "known_error": "In our tests on 56 compounds of Tl, Pb or Bi, HSE06 without spin–orbit coupling missed the measured gap by 0.5 eV on average, and was usually too wide."}, "notes": ["HSE06's band edges were sought on its k-mesh, at points where the ground state's bands lie at or near their edges, and where its own levels pointed to a narrower gap. So a place that symmetry doesn't fix is usually taken from those bands, and is only rough.", "The change that spin–orbit coupling makes to the gap is from HSE06 made self-consistent with it.", "In our tests on 16 gaps under 4 eV, HSE06 with the coupling was 0.2 eV narrower than measured on average, and it can be 1 eV narrower in an ionic crystal.", "Coordinates of k are in the reciprocal axes of the conventional cell."], "values": {"band_gap_eV": 4.1, "gap_type": "indirect", "valence_top_at": "near k = (0, 0.33, 0)", "conduction_bottom_at": "zone-boundary point k = (0, 1, 0)", "least_direct_gap_eV": 4.26, "least_direct_gap_at": "near k = (0, 0.92, 0)", "band_gap_with_spin_orbit_eV": 3.72, "least_direct_gap_with_spin_orbit_eV": 3.88}, "structure": {"cell": {"a": 10.331, "b": 9.929, "c": 5.688, "beta": 109.84}, "sites": [["Li", "4e", 0, 0.23, 0.25], ["Bi", "4e", 0, 0.8786, 0.25], ["Ge", "8f", 0.1929, 0.4173, 0.7109], ["O", "8f", 0.1115, 0.2666, 0.5957], ["O", "8f", 0.1271, 0.0928, 0.1771], ["O", "8f", 0.1418, 0.4611, 0.9694]], "relaxed_in": "r²SCAN", "starting_structure": "a calculated one from the Alexandria database"}, "ground_state": {"method": "r²SCAN", "program": "dft", "energy_above_hull_meV_per_atom": 63, "band_gap_eV": 3.31, "band_gap_with_spin_orbit_eV": 2.97, "magnetic_order": "none"}, "run_times": {"this_property": ["HSE06 single point with band energies, 2 runs (20 atoms): 22 s (24 k-points, bands at 5 k-points) and 24 s (18 k-points, bands at 3 k-points) on 16 vCPUs (Intel Xeon).", "HSE06+SOC single point with band energies (20 atoms, 18 k-points, bands at 3 k-points): 86 s on 32 vCPUs (Intel Xeon).", "Together these used 58 vCPU-minutes."]}}